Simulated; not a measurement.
{"formula": "W2TeSe3", "space_group": "Pm", "property": "plasma frequency and Fermi velocity", "method": {"name": "r²SCAN+rVV10", "program": "The DFT code and BoltzTraP2 26.3.1", "known_error": "In our tests on 28 metals, its plasma frequencies missed the measured ones by 13% in the median and were mostly too high, most of all in the magnets Fe and FeSn, at 1.7 and 2.6 times the measured."}, "notes": ["BoltzTraP2 interpolated the bands from 1050 irreducible k-points. The sums over the Fermi surface are at 300 K, without spin–orbit coupling. The plasma frequency is Drude's, unscreened. All electrons are taken to have one mean free path λ, which isn't calculated. Correlations that make electrons heavier are left out."], "caution": "Some of these results are doubtful; see the notes after them.", "structure": {"cell": {"a": 6.071, "b": 3.33, "c": 6.783, "beta": 89.83}, "sites": [["W", "1a", 0, 0, 0], ["W", "1b", 0.3658, 0.5, 0.0262], ["Te", "1a", 0.6142, 0, 0.773], ["Se", "1a", 0.269, 0, 0.288], ["Se", "1b", 0.1018, 0.5, 0.7392], ["Se", "1b", 0.7603, 0.5, 0.2063]], "relaxed_in": "r²SCAN+rVV10", "starting_structure": "a calculated one from the Open Quantum Materials Database"}, "values": {"plasma_frequency_eV": 0.57, "rms_fermi_velocity_1e5_m_per_s": 2.0, "resistivity_times_mean_free_path_1e-16_ohm_m2": 333, "lowest_plasma_frequency_eV": 0.29, "highest_plasma_frequency_eV": 0.68, "resistivity_times_mean_free_path_along_best_axis_1e-16_ohm_m2": 231, "resistivity_times_mean_free_path_along_worst_axis_1e-16_ohm_m2": null}, "ground_state": {"method": "r²SCAN+rVV10", "program": "dft", "energy_above_hull_meV_per_atom": 61, "magnetic_order": "none"}, "notes_on_the_results": {"notes": ["The plasma frequency is 0.68 eV at 2° from the normal to the bc plane, 0.66 along b and 0.29 at 2° from c, with a root mean square of 0.57. On their own k-mesh, these sums have 0.072 states per eV and atom at the Fermi level.", "The resistivity times λ is 231 × 10⁻¹⁶ Ω m² at 2° from the normal to the bc plane, 264 along b and 1100 at 2° from c, with a harmonic mean of 333. A product of over 999 isn't given as a value, since it is only rough, and the k-mesh's noise can make it far too low.", "In this method it has few carriers, whose number rests on a slight overlap of the bands, so these figures are only rough.", "The remaining notes are on the crystal's structure and ground state.", "Another structure of this formula, one from the Materials Project in space group P3m1, lies 29 meV per atom below the crystal.", "The ground state's bands, in r²SCAN+rVV10, touch or overlap only slightly, and that functional can close a real gap."]}, "run_times": {"this_property": ["r²SCAN+rVV10 single point with band energies, 5 runs (6 atoms, 320 k-points): from 6 s (bands at 143 k-points) to 31 s (bands at 1,050 k-points) on 16 vCPUs, summing to 1.9 min.", "BoltzTraP2, band interpolation and Boltzmann transport, 3 runs (6 atoms, 3 bands): from 2 s (143 irreducible k-points) to 5 s (1,050 irreducible k-points) on 4 vCPUs (AMD EPYC), summing to 9 s.", "Together these used 31 vCPU-minutes."]}}